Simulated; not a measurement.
{"formula": "Na5CoO2S", "space_group": "P4/mmm", "property": "surface energy and band edges", "of": {"face": "(1 0 1)", "terminations": ["2 Na, with O at 0.12 Å beneath it as cut", "Na, with 2 Na at 0.99 Å beneath it as cut"]}, "method": {"name": "r²SCAN on a slab", "program": "dft"}, "notes": ["The cut breaks 9.6 Na–S (3.02 to 3.22 Å) and 7.2 Na–O (2.24 to 2.29 Å) bonds per nm², for the two new faces together.", "The slab's two sides differ, so its energy and stress are their means, and any pair of numbers is in the order of the terminations.", "The slab is bare and stoichiometric. A learned potential (PET-OMat) chose its cut.", "The remaining notes are on the crystal's structure and ground state.", "r²SCAN can choose the wrong magnetic order, or give one to a crystal that really has none.", "r²SCAN puts the magnetic metals Cr, Fe and Co too low in energy beside many of their compounds, so this crystal's energy above the hull may be too high."], "caution": "Some of these results are doubtful; see the notes after them.", "structure": {"cell": {"a": 4.558, "c": 7.973}, "sites": [["Na", "1a", 0, 0, 0], ["Na", "4i", 0, 0.5, 0.2479], ["Co", "1b", 0, 0, 0.5], ["O", "2g", 0, 0, 0.2815], ["S", "1c", 0.5, 0.5, 0]], "relaxed_in": "r²SCAN", "starting_structure": "a measured one from the Crystallography Open Database", "slab": {"atoms": 90, "thickness_A": 19.8, "surface_cell": {"a": 9.12, "b": 9.18, "gamma": 90.0}}}, "values": {"mean_surface_energy_J_per_m2": null, "ionisation_energy_eV": null, "electron_affinity_eV": null}, "ground_state": {"method": "r²SCAN", "program": "dft", "energy_above_hull_meV_per_atom": 6, "magnetic_order": "antiferromagnetic"}, "notes_on_the_results": {"notes": ["Those differ slightly, which adds to the error of any difference between the runs, and can by itself fail a check.", "As cut, the slab has an electric field inside, from a polar cut or from charge that passes between its sides, and it wasn't relaxed. Another termination of this face needn't have one. Such a field tilts a slab's levels, and makes its energy depend on its thickness. So its figures are unreliable, and none is given as a value.", "The remaining notes are on the crystal's structure and ground state.", "Without a U, the gap in r²SCAN of a compound with moments on an open d shell can be several times too narrow."], "on_the_method": {"known_error": "None applies, since it gives no value."}}, "run_times": {"this_property": ["The learned potential PET-OMat, first guess at the structure, which DFT may not use (18 atoms): 10 s on 4 vCPUs (AMD EPYC).", "The learned potential PET-OMat, screening and relaxations of candidate slabs, 4 runs: from 79 s (at most 96 atoms, 1 face) to 4.1 min (at most 96 atoms, 10 faces) on 16 vCPUs, summing to 10 min.", "r²SCAN single point, 18 runs (spin-polarised): from 14 s (18 atoms, 128 k-points) to 25 min (144 atoms, 9 k-points, cell with vacuum) on 16 vCPUs, summing to 1.8 h.", "r²SCAN single point, 2 runs (18 atoms, spin-polarised): 41 s (54 k-points) and 2.4 min (63 k-points) on 4 vCPUs (Intel Xeon).", "r²SCAN single point, 4 runs (spin-polarised, cell with vacuum): from 13 min (90 atoms, 24 k-points) to 2.6 h (144 atoms, 24 k-points) on 32 vCPUs, summing to 3.8 h.", "r²SCAN relaxation in a fixed cell, 5 runs (spin-polarised, cell with vacuum): from 35 s (54 atoms, 4 k-points, 4 steps) to 11 min (90 atoms, 2 k-points, 6 steps) on 16 vCPUs, summing to 18 min.", "r²SCAN relaxation in a fixed cell (144 atoms, 12 k-points, spin-polarised, cell with vacuum, 7 steps): 90 min on 32 vCPUs (Intel Xeon).", "r²SCAN single point with band energies, 2 runs (90 atoms, 16 k-points, spin-polarised, cell with vacuum): 2.4 min (bands at 10 k-points) and 8.9 min (bands at 12 k-points) on 16 vCPUs (Intel Xeon).", "r²SCAN single point with band energies (18 atoms, 32 k-points, bands at 1 k-point, spin-polarised): 15 s on 4 vCPUs (Intel Xeon).", "HSE06 single point, 3 runs (spin-polarised): from 27 s (18 atoms, 32 k-points) to 5.2 min (54 atoms, 4 k-points, cell with vacuum) on 16 vCPUs (Intel Xeon), summing to 9.6 min.", "HSE06 single point (90 atoms, 6 k-points, spin-polarised, cell with vacuum): 31 min on 32 vCPUs (Intel Xeon).", "r²SCAN relaxation in a fixed cell, with its SCF unconverged (90 atoms, 12 k-points, spin-polarised, cell with vacuum): 3.5 h on 16 vCPUs (Intel Xeon).", "r²SCAN relaxation in a fixed cell (90 atoms, 12 k-points, spin-polarised, cell with vacuum, 4 steps): 2.6 h on 32 vCPUs (Intel Xeon).", "Together these used 369 vCPU-hours.", "These runs were for 5 cuts of its faces together."]}}